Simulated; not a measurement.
{"formula": "Ba6RhTe2I3", "space_group": "C2/m", "property": "plasma frequency and Fermi velocity", "method": {"name": "r²SCAN+rVV10", "program": "The DFT code and BoltzTraP2 26.3.1", "known_error": "In our tests on 28 metals, its plasma frequencies missed the measured ones by 13% in the median and were mostly too high, most of all in the magnets Fe and FeSn, at 1.7 and 2.6 times the measured."}, "notes": ["BoltzTraP2 interpolated the bands from 366 irreducible k-points. The sums over the Fermi surface are at 300 K, without spin–orbit coupling. The plasma frequency is Drude's, unscreened. All electrons are taken to have one mean free path λ, which isn't calculated. Correlations that make electrons heavier are left out.", "These are the figures of the magnetic order that is given, and can change much with that order.", "The remaining notes are on the crystal's structure and ground state.", "r²SCAN+rVV10 can give a metal moments that are too large, or that the real one lacks, and can choose the wrong order."], "structure": {"cell": {"a": 8.555, "b": 14.513, "c": 8.55, "beta": 109.68}, "sites": [["Ba", "4i", 0.2332, 0, 0.7634], ["Ba", "8j", 0.2161, 0.1476, 0.2086], ["Rh", "2a", 0, 0, 0], ["Te", "4g", 0, 0.3359, 0], ["I", "2d", 0, 0.5, 0.5], ["I", "4h", 0, 0.1851, 0.5]], "relaxed_in": "r²SCAN+rVV10", "starting_structure": "a calculated one from the Alexandria database"}, "values": {"plasma_frequency_eV": 1.08, "rms_fermi_velocity_1e5_m_per_s": 1.7, "resistivity_times_mean_free_path_1e-16_ohm_m2": 76.7, "lowest_plasma_frequency_eV": 0.91, "highest_plasma_frequency_eV": 1.17, "resistivity_times_mean_free_path_along_best_axis_1e-16_ohm_m2": 61.3, "resistivity_times_mean_free_path_along_worst_axis_1e-16_ohm_m2": 107, "spin_polarisation_of_current_percent": 29}, "ground_state": {"method": "r²SCAN+rVV10", "program": "dft", "energy_above_hull_meV_per_atom": 7, "magnetic_order": "ferromagnetic"}, "notes_on_the_results": {"notes": ["The plasma frequency is 1.17 eV at 14° from the normal to the ab plane, 1.12 at 14° from a and 0.91 along b, with a root mean square of 1.08.", "The resistivity times λ is 61.3 × 10⁻¹⁶ Ω m² normal to the ab plane, 74.4 along a and 107 along b, with a harmonic mean of 76.7.", "The mean plasma frequency is 0.86 eV for the majority spin and 0.64 eV for the minority spin, which add in squares. In these sums the two spins have 0.31 and 0.33 states per eV and atom, with root-mean-square velocities of 1.94 and 1.42 × 10⁵ m/s. With one relaxation time, the current's spin polarisation is 29%, in favour of the majority spin."]}, "run_times": {"this_property": ["r²SCAN+rVV10 single point with band energies, 5 runs (12 atoms, 192 k-points, spin-polarised): from 55 s (bands at 55 k-points) to 4.0 min (bands at 320 k-points) on 16 vCPUs, summing to 14 min.", "BoltzTraP2, band interpolation and Boltzmann transport, 3 runs (12 atoms): from 2 s (9 bands, 55 irreducible k-points) to 3 s (10 bands, 366 irreducible k-points) on 4 vCPUs (Intel Xeon), summing to 8 s.", "Together these used 3.8 vCPU-hours."]}}